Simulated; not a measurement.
{"formula": "Ag2Bi", "space_group": "Fd-3m", "property": "plasma frequency and Fermi velocity", "method": {"name": "r²SCAN", "program": "The DFT code and BoltzTraP2 26.3.1", "known_error": "In our tests on 28 metals, its plasma frequencies missed the measured ones by 13% in the median and were mostly too high, most of all in the magnets Fe and FeSn, at 1.7 and 2.6 times the measured."}, "notes": ["BoltzTraP2 interpolated the bands from 72 irreducible k-points. The sums over the Fermi surface are at 300 K, without spin–orbit coupling. The plasma frequency is Drude's, unscreened. All electrons are taken to have one mean free path λ, which isn't calculated. Correlations that make electrons heavier are left out."], "values": {"plasma_frequency_eV": 5.43, "rms_fermi_velocity_1e5_m_per_s": 9.09, "resistivity_times_mean_free_path_1e-16_ohm_m2": 16.0}, "structure": {"origin_choice": 2, "cell": {"a": 8.041}, "sites": [["Ag", "16c", 0, 0, 0], ["Bi", "8b", 0.375, 0.375, 0.375]], "relaxed_in": "r²SCAN", "starting_structure": "a calculated one from the Alexandria database"}, "ground_state": {"method": "r²SCAN", "program": "dft", "energy_above_hull_meV_per_atom": 105, "magnetic_order": "none"}, "notes_on_the_results": {"notes": ["On their own k-mesh, these sums have 0.30 states per eV and atom at the Fermi level.", "The remaining notes are on the crystal's structure and ground state.", "Spin–orbit coupling takes the ground state's density of states at the Fermi level from 0.29 to 0.38 per eV per atom."]}, "run_times": {"this_property": ["r²SCAN single point with band energies, 2 runs (6 atoms, 7×7×7 k-mesh): 7 s (bands at 29 k-points) and 10 s (bands at 72 k-points) on 4 vCPUs (AMD EPYC).", "r²SCAN single point with band energies (6 atoms, 7×7×7 k-mesh, bands at 320 k-points): 7 s on 16 vCPUs (AMD EPYC).", "BoltzTraP2, band interpolation and Boltzmann transport, 2 runs (6 atoms, 4 bands): 9 s (29 irreducible k-points) and 12 s (72 irreducible k-points) on 4 vCPUs (AMD EPYC).", "Together these used 4.4 vCPU-minutes."]}}